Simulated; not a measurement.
{"formula": "Sr(SCN)2", "space_group": "C2/c", "property": "large polarons", "method": {"name": "r²SCAN, by Fröhlich's model and Feynman's solution of it, from the band masses, the Born charges and the vibrations at Γ", "program": "dft", "known_error": "In our tests on six simple semiconductors and halides, the electrons' coupling lay within 20% of the value that follows from measurements in five (listed by Devreese, arXiv:cond-mat/0004497) and was half of it in CuCl (whose measured phonon we took from memory), and holes, edges of d or f bands and compounds of Pb, Bi or Po weren't tested."}, "notes": ["Masses are in electron masses, at the polar phonons' energy from each band edge, and α is the Fröhlich coupling. The model leaves out short-range forces, which can trap a carrier whatever its α.", "Here k is in the reciprocal vectors of the cell that is given.", "The remaining notes are on the crystal's structure and ground state.", "The gap in r²SCAN is typically 20 to 30% too narrow, by our tests."], "caution": "Some of these results are doubtful; see the notes after them.", "values": {"electron_frohlich_coupling": null, "electron_polaron_binding_meV": null, "electron_polaron_mass_m_e": null, "hole_frohlich_coupling": 5.7, "hole_polaron_binding_meV": null, "hole_polaron_mass_m_e": null, "mean_longitudinal_polar_phonon_meV": 26}, "structure": {"cell": {"a": 10.012, "b": 6.613, "c": 8.127, "beta": 90.42}, "sites": [["Sr", "4e", 0, 0.095, 0.25], ["C", "8f", 0.1182, 0.3594, 0.8957], ["N", "8f", 0.0592, 0.2187, 0.9467], ["S", "8f", 0.2012, 0.4502, 0.3228]], "relaxed_in": "r²SCAN", "starting_structure": "a measured one from the Crystallography Open Database"}, "ground_state": {"method": "r²SCAN", "program": "dft", "energy_above_hull_meV_per_atom": 144, "magnetic_order": "none"}, "notes_on_the_results": {"notes": ["ε∞ is 3.24 and ε₀ is 6.40, and 1/ε∞ − 1/ε₀, as a mean over directions, is 0.154. The longitudinal polar modes that screen most lie between 17 and 31 meV.", "Electrons, at a point near k = (0, 0.5, 0): the conductivity mass is 1.6, and α uses ⟨√m⟩² = 2.0. Summed over the polar modes, α is 5.45, and with a mean phonon of 25 meV the length √(ħ/2mω) is 8.7 Å. The polaron is bound by 150 meV, and its mass is 13. With the band's anisotropy, the coupling is taken to add to the polaron's mass as α = 6.32 would in a round band. By direction and band, the masses run from about 0.86 to 7.6 or more, so one mass stands for them only roughly. The polaron's mass is unsure, since at so strong a coupling it rises steeply with any error in α, and the carrier may trap itself. None of these numbers for the electrons counts as a value, since in r²SCAN another valley at the zone-boundary point k = (0.5, 0.5, −0.5), or a flat stretch of the band, lies within 0.05 eV of their edge, and the model leaves that out.", "Holes, at a point near k = (0.67, 0, −0.44): the conductivity mass is 1.7, and α uses ⟨√m⟩² = 2.1. Summed over the polar modes, α is 5.70, and with a mean phonon of 25 meV the length √(ħ/2mω) is 8.5 Å. The polaron is bound by 159 meV, and its mass is 28. With the band's anisotropy, the coupling is taken to add to the polaron's mass as α = 7.17 would in a round band. By direction and band, the masses run from about 0.97 to 12 or more, so one mass stands for them only roughly. The polaron's binding and mass count as no value, since so strongly coupled a carrier may well trap itself and hop, which a large polaron's model doesn't describe."]}, "run_times": {"this_property": ["r²SCAN DFPT Γ-point phonons, permittivity and Born charges with their ground state (14 atoms, 45 k-points, further k-points of its own for the field's response): 19 s on 16 vCPUs (AMD EPYC).", "r²SCAN single point with band energies, 2 runs (14 atoms, 45 k-points): 14 s (bands at 196 k-points) and 14 s (bands at 197 k-points) on 16 vCPUs (AMD EPYC).", "r²SCAN single point with band energies, 6 runs (14 atoms, 45 k-points): from 7 s (bands at 1 k-point) to 12 s (bands at 37 k-points) on 4 vCPUs (AMD EPYC), summing to 59 s.", "Together these used 16 vCPU-minutes."]}}